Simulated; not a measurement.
{"material": "amorphous SiO₂/largely crystalline HfO₂ with an oxide layer of Y", "family": "dipole layers between amorphous silica and largely crystalline hafnia", "design": {"dopant": "Y", "codopant": null, "share": 50}, "added_cations_1e14_per_cm2": {"Y": 7.26}, "method": "Learned potentials made this structure. NEP89 quenched the two films, and PET-MAD relaxed them, and then, with every mass set to 25 u, melted the middle of the stack at 5000 K, held it at 3200 K for 4.5 ps, cooled it to 1400 K in 9 ps and then to 100 K, and relaxed it. r²SCAN at 500 eV (PAW, Γ point, dipole correction) then relaxed it for up to 12 steps, towards 0.12 eV/Å. Atoms tagged 0 stayed where the potentials put them, and those tagged 2 moved as one body. The undoped stacks' and crystalline oxides' values were calculated beforehand in the DFT code, with the same PAW files. A threshold shift is the vacuum step of a blank, which is the same stack with a layer of HfO₂, less this stack's.", "check_against_measurements": "This method missed its check: for six elements, differences between mean shifts were 0.32 V off, where 0.25 was allowed and predicting no change gives 0.44. That supports a large change's direction, and not its size. The other quantities are unchecked. Measured with Y alone, in other stacks: −0.14 V for 0.1 nm of its oxide, and −0.22 V for 0.7 nm (Zheng et al., IEEE Transactions on Electron Devices, 2022).", "limits": "There is no silicon channel, gate metal or fixed charge, and the layer was put at the interface by hand. The potentials have no explicit long-range electrostatics. PET-MAD's energies favour large dipoles more than r²SCAN's do, so it probably exaggerates differences between layers. The slab's free faces can set its gap. The melt's height is fixed by an assumed volume for each oxide, which the added thickness mostly repeats.", "note": "This is one small glass. Its step scatters from glass to glass by 0.6 to 1.2 V, depending on the layer, so only the mean of many is a prediction. A state's shares are as the DFT code divides it among the atoms, and another division would give other shares.", "zero_of_the_shifts": "The blank only adds HfO₂ to HfO₂, which should shift nothing, yet its vacuum step lies 0.26 ± 0.05 V from that of the stack with no layer, for an unknown cause. So the zero of these shifts is unsure by about that much, and those from the blank were mostly more negative than the measured ones.", "threshold_shift_of_all_cells_V": {"mean": -0.468, "standard_error": 0.07, "cells": 128, "mean_from_the_stack_with_no_layer": -0.203}, "r2SCAN": {"vacuum_step_hafnia_less_silica_eV": -1.135, "slab_gap_eV": 3.759, "highest_filled_state_shares": {"O": 0.94, "Si": 0.0, "Hf": 0.03, "Y": 0.02}, "lowest_empty_state_shares": {"O": 0.4, "Si": 0.0, "Hf": 0.6, "Y": 0.0}, "threshold_shift_V": -0.695, "largest_force_left_eV_per_angstrom": 0.082, "dopants": {"Y": {"effective_coordination_number": 5.29, "oxygen_bond_angstrom": 2.269, "share_of_its_oxygens_on_Si": 0.41, "share_of_its_oxygens_on_Hf": 0.56}}, "Si_O_Si_bridges": 43, "oxygens_on_one_Si": 10, "O_O_bonds": 0}, "structure_from_the_learned_potentials": {"cell_angstrom": [10.5, 10.5, 29.0], "elements": "O O Si O O Si O O O O Si Si O Si O O Si Si Si O Si O O O Si Si O O O O Si Si O O O O Si O O O O O Si O Si Si O Si O O O O Si O O O O O O O O Si O Si Si Si O O Si O O O O O Hf O O O O O O Hf Hf Hf Hf O Hf Hf O O O O O O O Hf O Hf O O O O O O Hf O Hf Hf O O Hf O Hf O O O O O Hf Hf Hf O O Hf O O O Hf O O O Hf Hf O O Hf O O O O Hf Hf O O O Y O O Y Y O Y O Y O O O O Y O Y O O Y", "tags": "10011100110111100111001010010100011010000001010000110001011001111111010121122121211112211111222221211221122211222122111111112222111221221211222211111111111111111111", "positions_angstrom": [[10.409, 5.925, 10.343], [4.109, 6.675, 7.264], [1.584, 4.051, 7.788], [0.907, 1.037, 11.436], [8.082, 6.751, 9.947], [1.502, 5.626, 10.411], [2.352, 7.379, 5.511], [8.678, 5.124, 7.405], [7.889, 3.604, 14.941], [8.953, 3.362, 9.515], [1.629, 8.667, 6.232], [9.531, 7.245, 10.588], [0.143, 8.536, 10.06], [1.736, 8.428, 9.44], [9.239, 5.473, 13.945], [1.655, 8.47, 7.858], [7.398, 9.168, 8.32], [3.867, 0.402, 13.888], [6.822, 0.174, 10.706], [5.399, 7.3, 13.743], [3.836, 0.393, 6.089], [2.869, 3.189, 7.32], [5.792, 6.584, 11.19], [0.127, 3.354, 7.623], [5.539, 6.042, 12.73], [7.943, 5.652, 6.041], [7.91, 9.407, 5.22], [5.332, 0.034, 10.037], [6.96, 10.434, 7.4], [2.846, 9.58, 9.729], [5.672, 6.67, 7.684], [6.789, 10.482, 5.78], [5.194, 10.15, 5.539], [8.593, 3.348, 12.284], [3.343, 0.465, 12.354], [5.534, 3.272, 6.446], [7.967, 3.169, 10.783], [0.074, 8.82, 5.744], [6.182, 8.06, 8.38], [6.534, 6.389, 6.353], [7.602, 4.289, 5.168], [2.514, 9.981, 5.837], [3.943, 3.288, 6.09], [3.167, 1.606, 10.045], [9.007, 8.393, 5.946], [2.433, 1.541, 11.523], [3.984, 0.674, 7.695], [2.973, 6.073, 6.258], [8.116, 2.613, 7.071], [3.692, 1.853, 5.335], [1.8, 5.391, 11.978], [1.801, 4.415, 9.387], [9.042, 3.619, 7.919], [3.614, 4.779, 5.436], [7.008, 1.477, 5.135], [4.261, 5.068, 12.721], [8.846, 6.849, 5.394], [2.273, 7.0, 9.973], [2.401, 4.51, 14.456], [8.65, 8.45, 7.545], [5.913, 5.393, 8.652], [3.856, 0.335, 9.326], [2.651, 2.985, 12.229], [2.773, 4.446, 12.904], [8.168, 4.36, 13.529], [6.701, 5.822, 10.081], [7.36, 10.122, 12.127], [6.887, 4.333, 10.645], [7.038, 2.917, 5.905], [7.832, 9.766, 9.742], [1.665, 5.462, 7.009], [7.285, 1.722, 10.63], [0.423, 5.974, 23.858], [1.73, 6.374, 18.969], [8.163, 4.368, 19.659], [8.063, 7.716, 21.85], [5.343, 0.72, 22.045], [2.224, 8.111, 16.346], [8.108, 2.464, 23.804], [3.68, 0.648, 18.056], [0.418, 2.475, 23.864], [5.363, 9.837, 18.154], [10.343, 2.342, 17.989], [0.704, 7.543, 17.506], [3.053, 7.762, 19.719], [0.416, 9.477, 23.865], [6.815, 4.215, 23.431], [8.337, 7.684, 19.719], [6.931, 6.23, 19.587], [4.02, 5.916, 20.207], [1.721, 9.127, 19.118], [6.154, 6.038, 16.644], [8.063, 4.213, 21.846], [8.108, 9.461, 23.81], [5.342, 4.22, 22.041], [1.565, 7.726, 23.436], [0.093, 0.722, 22.048], [2.521, 0.49, 19.699], [2.813, 7.732, 21.849], [0.361, 9.507, 13.745], [5.826, 9.054, 16.303], [8.063, 0.712, 21.852], [5.342, 7.723, 22.043], [9.032, 4.099, 17.873], [2.569, 4.404, 19.56], [0.091, 7.725, 22.049], [4.227, 2.471, 22.331], [6.814, 7.716, 23.434], [5.46, 0.684, 13.944], [8.909, 0.787, 17.893], [1.563, 0.725, 23.439], [8.112, 5.96, 23.805], [9.478, 2.47, 22.333], [6.1, 0.971, 19.588], [5.666, 2.468, 23.858], [2.859, 9.477, 23.809], [1.377, 3.717, 18.158], [8.944, 2.488, 20.093], [5.399, 5.751, 18.401], [8.413, 9.463, 16.737], [5.051, 2.371, 18.317], [7.949, 0.121, 15.201], [3.63, 2.519, 19.995], [8.035, 0.604, 19.699], [2.814, 4.223, 21.845], [2.864, 5.975, 23.8], [2.861, 2.478, 23.807], [9.48, 5.969, 22.332], [4.458, 7.698, 18.2], [7.252, 9.226, 18.684], [4.141, 9.502, 20.182], [9.476, 9.472, 22.336], [6.812, 0.715, 23.436], [6.189, 0.945, 17.237], [5.67, 5.969, 23.855], [4.231, 5.972, 22.327], [6.354, 3.85, 18.883], [0.092, 4.22, 22.047], [9.379, 5.954, 20.241], [9.202, 9.475, 20.279], [1.568, 4.223, 23.434], [4.226, 9.472, 22.334], [5.665, 9.468, 23.862], [2.814, 0.729, 21.852], [0.87, 1.406, 19.397], [6.557, 1.901, 15.375], [10.38, 9.271, 16.638], [6.794, 5.137, 13.169], [6.689, 9.217, 14.046], [4.299, 7.644, 15.734], [9.073, 7.466, 17.9], [9.942, 10.086, 11.946], [3.586, 9.423, 14.513], [1.534, 10.209, 15.5], [0.82, 1.736, 16.403], [3.879, 4.39, 18.075], [9.338, 7.836, 12.069], [4.792, 2.831, 16.358], [10.194, 7.413, 14.187], [0.085, 6.328, 16.109], [2.604, 3.153, 16.099], [2.924, 1.373, 14.783], [8.302, 7.952, 15.207], [8.423, 5.662, 16.233]]}, "structure_after_r2SCAN": {"cell_angstrom": [10.5, 10.5, 29.0], "elements": "O O Si O O Si O O O O Si Si O Si O O Si Si Si O Si O O O Si Si O O O O Si Si O O O O Si O O O O O Si O Si Si O Si O O O O Si O O O O O O O O Si O Si Si Si O O Si O O O O O Hf O O O O O O Hf Hf Hf Hf O Hf Hf O O O O O O O Hf O Hf O O O O O O Hf O Hf Hf O O Hf O Hf O O O O O Hf Hf Hf O O Hf O O O Hf O O O Hf Hf O O Hf O O O O Hf Hf O O O Y O O Y Y O Y O Y O O O O Y O Y O O Y", "tags": "10011100110111100111001010010100011010000001010000110001011001111111010121122121211112211111222221211221122211222122111111112222111221221211222211111111111111111111", "positions_angstrom": [[10.357, 5.862, 10.236], [4.109, 6.675, 7.264], [1.584, 4.051, 7.788], [0.712, 0.894, 11.322], [8.044, 6.718, 9.877], [1.447, 5.582, 10.393], [2.352, 7.379, 5.511], [8.678, 5.124, 7.405], [7.736, 3.329, 14.871], [8.957, 3.291, 9.498], [1.629, 8.667, 6.232], [9.493, 7.181, 10.516], [0.086, 8.468, 10.021], [1.692, 8.391, 9.442], [8.985, 5.309, 13.852], [1.655, 8.47, 7.858], [7.398, 9.168, 8.32], [3.585, 0.148, 13.804], [6.73, 0.122, 10.69], [5.154, 7.011, 13.673], [3.836, 0.393, 6.089], [2.869, 3.189, 7.32], [5.79, 6.475, 11.204], [0.127, 3.354, 7.623], [5.379, 5.788, 12.646], [7.943, 5.652, 6.041], [7.91, 9.407, 5.22], [5.251, -0.01, 10.021], [6.96, 10.434, 7.4], [2.809, 9.531, 9.724], [5.672, 6.67, 7.684], [6.789, 10.482, 5.78], [5.194, 10.15, 5.539], [8.512, 3.163, 12.241], [3.114, 0.299, 12.263], [5.534, 3.272, 6.446], [7.932, 3.069, 10.724], [0.074, 8.82, 5.744], [6.182, 8.06, 8.38], [6.534, 6.389, 6.353], [7.602, 4.289, 5.168], [2.514, 9.981, 5.837], [3.943, 3.288, 6.09], [3.033, 1.548, 10.014], [9.007, 8.393, 5.946], [2.229, 1.405, 11.453], [3.984, 0.674, 7.695], [2.973, 6.073, 6.258], [8.116, 2.613, 7.071], [3.692, 1.853, 5.335], [1.644, 5.297, 11.967], [1.816, 4.387, 9.381], [9.042, 3.619, 7.919], [3.614, 4.779, 5.436], [7.008, 1.477, 5.135], [4.111, 4.821, 12.437], [8.846, 6.849, 5.394], [2.22, 6.966, 9.997], [2.387, 4.413, 14.404], [8.65, 8.45, 7.545], [5.913, 5.393, 8.652], [3.784, 0.303, 9.313], [2.371, 2.825, 12.221], [2.625, 4.296, 12.823], [7.99, 4.123, 13.477], [6.7, 5.771, 10.066], [7.203, 10.049, 12.117], [6.91, 4.279, 10.592], [7.038, 2.917, 5.905], [7.798, 9.738, 9.756], [1.665, 5.462, 7.009], [7.199, 1.658, 10.55], [0.031, 5.622, 23.707], [1.392, 6.045, 18.844], [7.792, 4.02, 19.513], [7.672, 7.363, 21.698], [4.951, 0.368, 21.894], [1.906, 7.79, 16.204], [7.716, 2.111, 23.653], [3.327, 0.297, 17.885], [0.026, 2.122, 23.712], [5.027, 9.496, 17.979], [10.001, 2.037, 17.837], [0.396, 7.243, 17.402], [2.736, 7.415, 19.57], [0.024, 9.125, 23.714], [6.424, 3.862, 23.28], [7.974, 7.334, 19.57], [6.572, 5.892, 19.408], [3.676, 5.568, 20.055], [1.396, 8.783, 18.95], [5.844, 5.698, 16.5], [7.672, 3.86, 21.695], [7.716, 9.108, 23.659], [4.951, 3.868, 21.89], [1.174, 7.373, 23.284], [-0.299, 0.37, 21.896], [2.178, 0.15, 19.543], [2.421, 7.379, 21.698], [0.138, 9.355, 13.715], [5.496, 8.732, 16.148], [7.671, 0.36, 21.7], [4.951, 7.371, 21.892], [8.667, 3.768, 17.742], [2.22, 4.071, 19.419], [-0.301, 7.372, 21.898], [3.836, 2.118, 22.179], [6.422, 7.363, 23.283], [5.18, 0.412, 13.877], [8.585, 0.461, 17.762], [1.172, 0.372, 23.288], [7.721, 5.607, 23.653], [9.087, 2.117, 22.182], [5.741, 0.613, 19.439], [5.275, 2.116, 23.707], [2.467, 9.124, 23.658], [1.004, 3.42, 18.046], [8.586, 2.142, 19.953], [5.051, 5.398, 18.22], [8.111, 9.162, 16.621], [4.715, 2.018, 18.18], [7.649, -0.159, 15.106], [3.28, 2.172, 19.847], [7.684, 0.26, 19.555], [2.422, 3.871, 21.694], [2.472, 5.623, 23.648], [2.469, 2.126, 23.656], [9.089, 5.617, 22.181], [4.126, 7.347, 18.038], [6.908, 8.888, 18.53], [3.785, 9.155, 20.036], [9.085, 9.12, 22.185], [6.42, 0.363, 23.285], [5.862, 0.617, 17.09], [5.278, 5.616, 23.704], [3.839, 5.619, 22.176], [5.98, 3.508, 18.756], [-0.299, 3.867, 21.896], [9.004, 5.606, 20.093], [8.838, 9.126, 20.131], [1.176, 3.87, 23.282], [3.834, 9.12, 22.183], [5.274, 9.116, 23.711], [2.422, 0.377, 21.701], [0.539, 1.064, 19.221], [6.3, 1.653, 15.269], [10.076, 8.943, 16.476], [6.55, 4.802, 13.151], [6.41, 8.961, 13.936], [3.965, 7.322, 15.564], [8.768, 7.159, 17.773], [9.755, 9.977, 11.937], [3.28, 9.16, 14.382], [1.294, 9.958, 15.479], [0.505, 1.476, 16.264], [3.502, 4.055, 17.907], [9.253, 7.715, 12.006], [4.507, 2.529, 16.234], [9.958, 7.255, 14.169], [-0.201, 6.022, 16.009], [2.322, 2.919, 15.974], [2.648, 1.121, 14.702], [7.998, 7.686, 15.095], [8.139, 5.401, 16.114]]}, "run_times": ["melt and quench of 2 cells with the learned potential PET-MAD, 64 runs (164 atoms): 2,638 to 8,267 s each on 4 vCPUs (AMD EPYC, Intel Xeon).", "r²SCAN relaxation, 128 runs (164 atoms): 107 to 719 s each on 16 vCPUs (AMD EPYC, Intel Xeon).", "HSE06 single point, 4 runs (164 atoms): 399 to 619 s each on 16 vCPUs (AMD EPYC, Intel Xeon)."]}